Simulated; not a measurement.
{"formula": "In3(PO4)2", "space_group": "I-43d", "property": "second-order optical susceptibility", "method": {"name": "r²SCAN perturbation theory to third order, for the electrons at low frequency with the ions held", "program": "The DFT code, with our own scripts for the figures over directions", "known_error": "In our tests on 17 crystals with gaps over 1.5 eV in r²SCAN, a main entry was typically 15% from the one measured with infrared light and at worst 3 times it, in NaNO₂, and small entries were far rougher."}, "notes": ["The response has local fields but no excitons, and keeps r²SCAN's own gap, which is about 3.8 eV on its k-mesh, though a mesh can miss the band edges.", "d is half of χ⁽²⁾, in Voigt's notation with x, y and z along a, b and c. Symmetry, and Kleinman's at low frequency, gives the entries that aren't listed, and all change sign in the inverted crystal.", "A powder's d is Kurtz and Perry's root mean square over orientations, which ignores phase matching. The largest d is a size, without its sign.", "Miller's ratio is the powder's d over the cube of the mean linear susceptibility.", "A direction in square brackets is a lattice vector's.", "The remaining notes are on the crystal's structure and ground state.", "The gap in r²SCAN is typically 20 to 30% too narrow, by our tests."], "values": {"powder_d_pm_per_V": 1.77, "largest_d_with_pump_and_harmonic_polarised_alike_pm_per_V": 2.42, "light_polarised_for_that_d": "along [111]", "d_pm_per_V": {"d14": -2.09}, "refractive_index": 1.931, "miller_ratio_pm_per_V": 0.087}, "structure": {"cell": {"a": 11.165}, "sites": [["In", "24d", 0.2558, 0, 0.25], ["P", "16c", 0.0452, 0.0452, 0.0452], ["O", "16c", 0.214, 0.214, 0.214], ["O", "48e", 0.0376, 0.3812, 0.1263]], "relaxed_in": "r²SCAN", "starting_structure": "a measured one from the Crystallography Open Database"}, "ground_state": {"method": "r²SCAN", "program": "dft", "energy_above_hull_meV_per_atom": 0, "magnetic_order": "none"}, "run_times": {"this_property": ["r²SCAN DFPT Raman tensors and χ⁽²⁾ with their ground state (52 atoms, 2×2×2 k-mesh, further k-points of its own for the field's response): 2.8 min on 16 vCPUs (Intel Xeon)."]}}